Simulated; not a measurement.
{"formula": "SbAs3Se6", "space_group": "P2_1/m", "property": "point defect", "of": {"defect": "Se vacancy", "site": ["Se", "2e", 0.984, 0.25, 0.6312]}, "method": {"name": "HSE06 supercell at one k-point, with the atoms held where r²SCAN+rVV10 left them after a search in PBEsol, and corrected for its size", "program": "VASP 6.6.1, with our DFT code for the band gap and the permittivities, and pydefect 0.10.1 for the correction", "known_error": "Seven anion vacancies' levels were 0.5 eV from measured ones on average."}, "notes": ["The remaining notes are on the crystal's structure and ground state.", "Without spin–orbit coupling, a narrow gap in r²SCAN+rVV10 of a compound of Sb, Te, Hg or Tl can be too wide as well as too narrow."], "caution": "Some of these results are doubtful; see the notes after them.", "values": {"host_band_gap_eV": 0.94, "stable_charges": null, "transition_levels": [{"charges": "+2/0", "above_valence_band_eV": null, "below_conduction_band_eV": null}]}, "structure": {"cell": {"a": 11.642, "b": 3.809, "c": 12.126, "beta": 107.32}, "sites": [["Sb", "2e", 0.1679, 0.25, 0.4781], ["As", "2e", 0.3645, 0.25, 0.947], ["As", "2e", 0.5882, 0.25, 0.6299], ["As", "2e", 0.9143, 0.25, 0.1488], ["Se", "2e", 0.14, 0.25, 0.9928], ["Se", "2e", 0.2532, 0.25, 0.2959], ["Se", "2e", 0.5602, 0.25, 0.8944], ["Se", "2e", 0.6041, 0.25, 0.437], ["Se", "2e", 0.7385, 0.25, 0.2149], ["Se", "2e", 0.984, 0.25, 0.6312]], "relaxed_in": "r²SCAN+rVV10", "starting_structure": "a calculated one from the Alexandria database"}, "ground_state": {"method": "r²SCAN+rVV10", "program": "our DFT code", "energy_above_hull_meV_per_atom": 27, "magnetic_order": "none"}, "notes_on_the_results": {"notes": ["Charges from +2 to 0 were calculated, in a supercell of 60 atoms whose images lie 11.4 Å apart. There, at one mean-value k-point, away from Γ, VASP relaxed nine defect structures with PBEsol, and then, with r²SCAN+rVV10, the best at each charge that the defect held. A relaxation stops, often at its first step in the second functional, once it is predicted to gain under 4 meV more in the first or 8 meV in the second, and that gain is counted. One that runs out of steps may have up to 50 meV left. The size correction (after Kumagai and Oba) uses a static permittivity of 16 to 118 by axis. Of three sites it is on the one that is lowest at a charge of +2, by 0.02 and 0.02 eV in PBEsol. Its other charges were started only there, and on another site its levels may differ. Of the six sites that Se has, only three were calculated.", "VASP then ran HSE06 on three of the defect's structures and on the perfect cell, with the atoms held. Those are the states that were stable in r²SCAN or might become so, and the hybrid hasn't tested any other charge. The valence-band top is the perfect cell's highest level, moved by r²SCAN's step from its k-point to the true top, and the gap of 0.9 eV is HSE06's by our DFT code. These values leave out spin–orbit coupling, which narrows the ground state's gap by 0.02 eV.", "As the Fermi level rises through the gap, the defect's charge seems to go from +2 to 0. (+2/0) isn't settled: at a charge of +1, not every starting structure settled in the search for a distortion that traps its electron. Whatever that state's energy, the charges +2 and 0 cross 0.68 eV above the valence-band top and 0.26 eV below the conduction-band bottom. The charge of 0 may not be stable at all, since the state at a charge of +1 may lie lower. No negative state was found to be stable in the gap.", "Counting from the valence-band top, the study from r²SCAN+rVV10's energies, in the same gap, has (+2/0) at 0.53 eV.", "At a charge of +2, its 3 nearest Sb (at first 2.67 to 3.22 Å away) move by up to 0.4 Å outwards, and its 2 nearest As (at first 3.20 Å away) move by under 0.05 Å on average. At a charge of 0, its 3 nearest Sb (at first 2.67 to 3.22 Å away) move by up to 0.1 Å outwards and 0.1 Å inwards, and its 2 nearest As (at first 3.20 Å away) move about 0.05 Å inwards.", "No run was made at a negative charge, since the search stops where PBEsol shows no level of the defect's own for more electrons, so such a state isn't ruled out. Not every starting structure settled in the search for a distortion that traps an electron at a charge of +2, so a lower state at a charge of +1 may have been missed.", "These further numbers aren't settled. By HSE06's own states, at +2, +1 and 0, (+2/+1) lies 0.01 eV inside the conduction band.", "The study in r²SCAN has these doubts, which the hybrid hasn't tested. A separate search, for the crystal's doping limits, found this defect lower, with a formation energy at the valence-band top of 1.96 eV at a charge of −1 and 2.53 eV at −2, though perhaps on another site. So a stable charge or a level may be missing or wrong here."]}, "run_times": {"this_property": ["Our DFT code, r²SCAN single point (20 atoms, 18 k-points): 13 s on 4 vCPUs (AMD EPYC).", "Our DFT code, r²SCAN single point (20 atoms, 72 k-points): 13 s on 16 vCPUs (AMD EPYC).", "Our DFT code, r²SCAN single point with band energies, 3 runs (20 atoms, 48 k-points): from 11 s (bands at 24 k-points) to 31 s (bands at 92 k-points) on 16 vCPUs (AMD EPYC), summing to 55 s.", "Our DFT code, r²SCAN single point with band energies (20 atoms, 42 k-points, bands at 4 k-points): 30 s on 4 vCPUs (AMD EPYC).", "Our DFT code, HSE06 single point with band energies (20 atoms, 36 k-points, bands at 5 k-points): 81 min on 32 vCPUs (AMD EPYC).", "Our DFT code, r²SCAN DFPT Γ-point phonons, permittivity and Born charges with their ground state (20 atoms, 72 k-points, further k-points of its own for the field's response): 9.3 min on 16 vCPUs (AMD EPYC).", "Our DFT code, r²SCAN DFPT Γ-point phonons with their ground state (20 atoms, 320 k-points): 11 min on 16 vCPUs (AMD EPYC).", "pydefect, finite-size charge corrections, 10 runs: 2 to 4 s each on 4 vCPUs, summing to 28 s.", "Its runs, timed or not, include those on the perfect crystal, and the semilocal search for the defect's structures."]}}